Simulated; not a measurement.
{"formula": "Pt3AgB", "space_group": "R-3m", "property": "orbital make-up of the electronic states", "method": {"name": "r²SCAN, with Löwdin's projections of the states", "program": "our DFT code", "known_error": "In our tests on 61 crystals, our DFT code and VASP agreed within 0.05 eV on a centre and 1 point on a share nine times in ten, but another choice of orbitals often changes a share by 10 to 60% of itself, and typically moves a centre by 0.1 eV, or by 0.3 for an early metal's d and 0.7 for a metal's p."}, "notes": ["Our DFT code projects the states on free atoms' orbitals, made orthogonal by Löwdin's method, and our own script averages over energy, so counts and shares are approximate.", "A shell's centre is the mean energy of the middle 80% of its filled states, over all its element's atoms, and its marks are the means around their 10% and 90% points. Its count includes its share of the bonds, so a formally empty shell has one too.", "Energies are from the Fermi level, and states are counted down to −12 eV, or −17 for B 2p. A shell may have gaps between its marks, so its centre is a mean and needn't be a level. Weight in a distant band can pull a mark far out, and the centre too.", "Densities of states are of both spins, and are converged to about 5%, except beside narrow peaks and in dips. Those at the Fermi level are averaged over about 0.1 eV, so beside a steep edge they take in its tail.", "The rest of the states lies in shells that aren't named, such as most elements' outer s, or in no orbital, as between the atoms. Most metals' empty p shells aren't projected on, so their neighbours' counts and shares take in part of that weight.", "These states are calculated without spin–orbit coupling, which would split Pt 5d."], "caution": "The crystal's structure or ground state is in some doubt; see the notes after the results.", "structure": {"cell": {"a": 5.66, "c": 15.687}, "sites": [["Pt", "18h", 0.165, 0.835, 0.4231], ["Ag", "6c", 0, 0, 0.0896], ["B", "6c", 0, 0, 0.3319]], "relaxed_in": "r²SCAN", "starting_structure": "a calculated one from the Alexandria database"}, "values": {"filled_shells": {"Pt 5d": {"electrons_per_atom": 9.0, "centre_eV": -3.41, "lower_mark_eV": -6.2, "upper_mark_eV": -1.0}, "Ag 4d": {"electrons_per_atom": 9.8, "centre_eV": -4.2, "lower_mark_eV": -5.6, "upper_mark_eV": -2.2}, "B 2p": {"electrons_per_atom": 2.4, "centre_eV": -5.49, "lower_mark_eV": -7.5, "upper_mark_eV": -2.0}}, "states_at_the_fermi_level_per_eV_per_atom": 0.4, "mean_states_per_eV_per_atom_in_ranges_from_the_fermi_level": {"−1.5 to 0 eV": 0.83, "−0.3 to 0 eV": 0.55, "0 to 0.3 eV": 0.29, "0 to 1.5 eV": 0.26}, "shares_at_the_fermi_level_percent": {"Pt 5d": 65, "B 2p": 8, "Ag 4d": 5, "the rest": 22}, "states_at_the_fermi_level_per_eV_per_atom_of_its_element": {"Pt 5d": 0.43, "Ag 4d": 0.11, "B 2p": 0.16}}, "ground_state": {"method": "r²SCAN", "program": "our DFT code", "energy_above_hull_meV_per_atom": 18, "magnetic_order": "none"}, "notes_on_the_results": {"notes": ["Within 1.5 eV of the Fermi level the density of states, per eV and atom and averaged over about 0.1 eV, is highest (1.34) at the lower end of that range. Within 1.5 eV of the Fermi level it is lowest (0.18) at +0.60 eV.", "The remaining notes are on the crystal's structure and ground state.", "The crystal lies 18 meV per atom above another structure of this formula, one from OQMD in space group C2/m."]}, "run_times": {"this_property": ["Our DFT code, r²SCAN single point with density of states (10 atoms, 8×8×8 k-mesh, 14×14×14 k-mesh for the density of states): 31 s on 16 vCPUs (Intel Xeon)."]}}